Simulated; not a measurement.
{"formula": "BiCdO2Cl", "space_group": "P2_1/m", "property": "relaxed structure and ground state", "method": {"name": "MS2", "program": "VASP 6.6.1", "in_general": "The crystal is relaxed with density functional theory in VASP, a plane-wave PAW code, using MS2, a meta-GGA functional, with spin. DFT starts from a learned potential's guess (PET-MAD or PET-OMat) where that lies near the starting structure, and from the starting structure too where the guess goes far. A few collinear magnetic orders are tried wherever a moment survives, and the relaxation keeps the starting symmetry unless such an order lowers it. All this is at 0 K, for perfectly ordered crystals, without zero-point energy, spin–orbit coupling, a Hubbard U or long-range dispersion forces. VASP gives the energies, forces and stresses, and our own optimiser moves the atoms and the cell, with the stress corrected for the finite cutoff. In our tests, runs on one structure settled in states up to 0.17 eV per atom apart, and volumes were up to 8% too small.", "caveats": ["Spin–orbit coupling, which is left out, may narrow this gap. In our tests on 266 insulators with bismuth, pooled over methods from PBE and r²SCAN to hybrids and G₀W₀, it took 0.45 eV off the gap in the median, and up to 1.7."]}, "structure": {"cell": {"a": 6.105, "b": 4.17, "c": 7.559, "beta": 99.93}, "sites": [["Bi", "2e", 0.1908, 0.25, 0.4022], ["Cd", "2e", 0.1551, 0.25, 0.901], ["O", "2e", 0.9547, 0.25, 0.593], ["O", "2e", 0.9893, 0.25, 0.1454], ["Cl", "2e", 0.5347, 0.25, 0.809]], "relaxed_in": "MS2", "starting_structure": "a measured one from the Crystallography Open Database", "before_relaxation": {"space_group": "P2_1/m", "cell": {"a": 6.059, "b": 4.14, "c": 7.588, "beta": 101.53}, "sites": [["Bi", "2e", 0.1899, 0.25, 0.4046], ["Cd", "2e", 0.1637, 0.25, 0.9092], ["O", "2e", 0.945, 0.25, 0.6], ["O", "2e", 0.987, 0.25, 0.136], ["Cl", "2e", 0.536, 0.25, 0.8182]]}}, "values": {"volume_Å3_per_atom": 18.96, "density_g_per_cm3": 6.81, "formation_energy_eV_per_atom": -1.224, "band_gap_eV": 3.19, "least_direct_gap_eV": 3.32, "magnetic_order": "none"}, "measured": ["Measured at 293 K: a = 6.059 Å, b = 4.140 Å, c = 7.588 Å and β = 101.53° (Kirik et al., Acta Crystallographica C, 2001; COD 2012362). The relaxed volume is 1.6% larger. In the measured cell, the relaxed fractional coordinates put every atom within 0.09 Å of its measured place."], "notes_on_the_results": {"notes": ["Relaxed BiCdO₂Cl: space group P2_1/m, 10 atoms in the primitive cell, 18.96 Å³ per atom, 6.81 g/cm³", "Neighbours: Bi has 4 O (1 at 2.11, 1 at 2.21 and 2 at 2.27 Å) and 2 Cl at 3.26 Å [1 more Cl at 3.41 Å]. Cd has 4 O (1 at 2.25, 2 at 2.27 and 1 at 2.44 Å) and 1 Cl at 2.53 Å [distorted CdO₄Cl square pyramid]. O1 has 3 Bi (1 at 2.21 and 2 at 2.27 Å) and 1 Cd at 2.44 Å. O2 has 1 Bi at 2.11 Å and 3 Cd (1 at 2.25 and 2 at 2.27 Å). Cl has 1 Cd at 2.53 Å and 2 Bi at 3.26 Å. The shortest Cd–Cd distance is 3.34 Å, Bi–Cd 3.52 Å and Bi–Bi 3.63 Å.", "The strongest bonds, judged by their lengths, form layers, and the shortest contact between those is Bi–Cl at 3.26 Å. The longer bonds between the layers would make it count as three-dimensional if all were about 0.1 Å shorter, so calling it layered says little about how firmly the layers hold.", "Formation energy: −1.224 eV per atom, from rhombohedral Bi (space group R-3m), hcp Cd (space group P6_3/mmc), O₂ molecules and Cl₂ molecules.", "Magnetism: no moments survive from a start with parallel spins.", "Band gap (MS2): 3.19 eV, indirect, from a point near k = (0.28, 0, 0.25) to the zone-boundary point k = (0, 0, 0.5). The least direct gap is 3.32 eV, at the zone-boundary point k = (0, 0, 0.5). Spin–orbit coupling, which is left out, may narrow this gap. In our tests on 266 insulators with bismuth, pooled over methods from PBE and r²SCAN to hybrids and G₀W₀, it took 0.45 eV off the gap in the median, and up to 1.7. Here k is in the reciprocal axes of the conventional cell."]}, "run_times": {"this_calculation": ["VASP, MS2 single point (10 atoms, 32 k-points, spin-polarised, light settings): 3.8 min on 4 vCPUs (AMD EPYC).", "The learned potential PET-OMat, finite-difference Hessian to precondition DFT's relaxation, 2 runs (10 atoms): 10 to 12 s each on 4 vCPUs.", "VASP, MS2 relaxation, 2 runs (10 atoms): 4.3 min (32 k-points, 5 steps) and 5.9 min (100 k-points, 3 steps) on 16 vCPUs (AMD EPYC).", "VASP, MS2 single point with band energies (10 atoms, 48 k-points, bands at 168 k-points): 4.2 min on 16 vCPUs (AMD EPYC).", "Together these used 4.1 vCPU-hours."]}}